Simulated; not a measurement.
{"formula": "La3AuSnS7", "space_group": "P6_3", "property": "second-order optical susceptibility", "method": {"name": "r²SCAN perturbation theory to third order, for the electrons at low frequency with the ions held", "program": "The DFT code, with our own scripts for the figures over directions", "known_error": "In our tests on 17 crystals with gaps over 1.5 eV in r²SCAN, a main entry was typically 15% from the one measured with infrared light and at worst 3 times it, in NaNO₂, and small entries were far rougher."}, "notes": ["The response has local fields but no excitons, and keeps r²SCAN's own gap, which is about 2.3 eV on its k-mesh, though a mesh can miss the band edges.", "d is half of χ⁽²⁾, in Voigt's notation with x along a and z along c. Symmetry, and Kleinman's at low frequency, gives the entries that aren't listed, and all change sign in the inverted crystal.", "A powder's d is Kurtz and Perry's root mean square over orientations, which ignores phase matching. The largest d is a size, without its sign.", "Miller's ratio is the powder's d over the cube of the mean linear susceptibility.", "Where a cation has a lone pair, as Pb, Bi and Sn can, r²SCAN can greatly overstate the polar distortion, as it did in PbTiO₃ and Sn₂P₂S₆.", "The values leave out spin–orbit coupling.", "The remaining notes are on the crystal's structure and ground state.", "The gap in r²SCAN is typically 20 to 30% too narrow, by our tests."], "structure": {"cell": {"a": 10.453, "c": 6.091}, "sites": [["La", "6c", 0.1312, 0.3579, 0], ["Au", "2a", 0, 0, 0.0366], ["Sn", "2b", "1/3", "2/3", 0.4216], ["S", "2b", "1/3", "2/3", 0.8089], ["S", "6c", 0.0947, 0.5776, 0.2548], ["S", "6c", 0.0996, 0.2656, 0.523]], "relaxed_in": "r²SCAN", "starting_structure": "a guess, made by putting other elements into another crystal's structure, and relaxing or resizing it with learned potentials"}, "values": {"powder_d_pm_per_V": 7.77, "largest_d_with_pump_and_harmonic_polarised_alike_pm_per_V": 9.06, "light_polarised_for_that_d": "at θ = 56° from z, at any φ", "d_pm_per_V": {"d31": -8.1, "d33": 1.6}, "refractive_indices_for_light_polarised": {"across c": 2.671, "along c": 2.632}, "miller_ratio_pm_per_V": 0.035}, "ground_state": {"method": "r²SCAN", "program": "dft", "energy_above_hull_meV_per_atom": 0, "magnetic_order": "none"}, "run_times": {"this_property": ["r²SCAN DFPT Raman tensors and χ⁽²⁾ with their ground state (24 atoms, 36 k-points, further k-points of its own for the field's response): 5.3 min on 16 vCPUs (Intel Xeon)."]}}